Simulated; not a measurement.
{"formula": "Sr2CuRuO6", "space_group": "I4/m", "property": "orbital make-up of the electronic states", "method": {"name": "r²SCAN+U (U = 3 eV on Cu), with Löwdin's projections of the states", "program": "our DFT code", "known_error": "In our tests on eleven compounds of Cr to Ni, VASP's U, which acts on other orbitals than our DFT code's, gave the d states 1 to 9 points more of the valence edge, in one made the lowest empty state another band's, and moved the d states' centre up by up to 0.4 eV and the anion's p down by up to 0.6 in the five where those were compared, while another choice of orbitals often changes a share by 10 to 60% of itself."}, "notes": ["Our DFT code projects the states on free atoms' orbitals, made orthogonal by Löwdin's method, and our own script averages over energy, so counts and shares are approximate.", "A shell's centre is the mean energy of the middle 80% of its filled states, over all its element's atoms, and its marks are the means around their 10% and 90% points. Its count includes its share of the bonds, so a formally empty shell has one too.", "What a shell has below the lowest energy that is counted, as in the 2s bands of N, O and F, is left out, so its count can be short.", "Energies are from the Fermi level, and states are counted down to −12 eV. A shell may have gaps between its marks, so its centre is a mean and needn't be a level. Weight in a distant band can pull a mark far out, and the centre too.", "The U lowers the filled states of the shell that it acts on and raises the empty ones, so these figures depend on its size.", "Densities of states are of both spins, and are converged to about 5%, except beside narrow peaks and in dips. Those at the Fermi level are averaged over about 0.1 eV, so beside a steep edge they take in its tail.", "The rest of the states lies in shells that aren't named, such as most elements' outer s, or in no orbital, as between the atoms. Most metals' empty p shells aren't projected on, so their neighbours' counts and shares take in part of that weight.", "The empty d shell of Sr is projected on for the shares, and not for the counts.", "The d shell of Sr is wide enough to take in part of the neighbours' states, so its weight at the Fermi level can be too high.", "The remaining notes are on the crystal's structure and ground state.", "r²SCAN+U can choose the wrong magnetic order, or give one to a crystal that really has none."], "caution": "The crystal's structure or ground state is in some doubt; see the notes after the results.", "values": {"filled_shells": {"Cu 3d": {"electrons_per_atom": 9.1, "centre_eV": -3.82, "lower_mark_eV": -5.8, "upper_mark_eV": -1.5}, "Ru 4d": {"electrons_per_atom": 5.4, "centre_eV": -4.87, "lower_mark_eV": -6.5, "upper_mark_eV": -0.6}, "O 2p": {"electrons_per_atom": 5.0, "centre_eV": -2.82, "lower_mark_eV": -5.8, "upper_mark_eV": -0.9}}, "states_at_the_fermi_level_per_eV_per_atom": 0.48, "mean_states_per_eV_per_atom_in_ranges_from_the_fermi_level": {"−1.5 to 0 eV": 0.7, "−0.3 to 0 eV": 0.44, "0 to 0.3 eV": 0.28, "0 to 1.5 eV": 0.28}, "shares_at_the_fermi_level_percent": {"O 2p": 56, "Ru 4d": 36, "Sr 4d": 3, "Cu 3d": 2, "the rest": 3}, "states_at_the_fermi_level_per_eV_per_atom_of_its_element": {"Sr 4d": 0.071, "Cu 3d": 0.1, "Ru 4d": 1.73, "O 2p": 0.44}}, "structure": {"cell": {"a": 5.346, "c": 8.499}, "sites": [["Sr", "4d", 0, 0.5, 0.25], ["Cu", "2a", 0, 0, 0], ["Ru", "2b", 0, 0, 0.5], ["O", "4e", 0, 0, 0.2728], ["O", "8h", 0.1994, 0.3074, 0]], "relaxed_in": "r²SCAN+U (U = 3 eV on Cu)", "starting_structure": "a calculated one from the Alexandria database"}, "ground_state": {"method": "r²SCAN+U", "program": "our DFT code", "energy_above_hull_meV_per_atom": 15, "magnetic_order": "ferrimagnetic"}, "notes_on_the_results": {"notes": ["Within 1.5 eV of the Fermi level the density of states, per eV and atom and averaged over about 0.1 eV, is highest (1.55) at −1.30 eV. It stays above half of that from −2.23 to −1.02 eV, which reaches beyond those 1.5 eV. Within 1.5 eV of the Fermi level it is lowest (0.004) at +0.60 eV.", "The remaining notes are on the crystal's structure and ground state.", "The Cu and Ru ions lie on a symmetry axis and, by a rough count from the net moment, may have their d level partly filled. Uniform strains that split it led to no clearly lower state, but no run started from a Jahn–Teller distortion that alternates from ion to ion. So r²SCAN+U could have missed a gap that needs such a distortion, or an order of the orbitals or charges.", "The electrons with a U may settle in several states, and this is the lowest that a search found in this cell.", "The crystal comes out as a metal with its U, which suits insulators: a U favours moments, and an order of charges or orbitals that would open a gap can be missed.", "The ground state leaves out spin–orbit coupling, which is strong on Ru, and can change or remove the moments, and with them the order and any gap."]}, "run_times": {"this_property": ["Our DFT code, r²SCAN+U single point with density of states, 2 runs (10 atoms, 9×9×9 k-mesh, 16×16×16 k-mesh for the density of states, spin-polarised): 55 to 57 s each on 16 vCPUs (AMD EPYC).", "Of these, the runs added for the analysis of the shells (methods run: r²SCAN+U) used 15 vCPU-minutes.", "Of these, the runs added for the analysis of the Fermi level (methods run: r²SCAN+U) used 15 vCPU-minutes.", "A calculation may also rest on runs that weren't added for it."]}}